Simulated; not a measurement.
{"property": "formation energy and charge levels of a defect in a 2D semiconductor or insulator", "host": "monolayer GaSe (GaSe type)", "formula": "GaSe", "defect": "vanadium (V) on a site of Ga", "symbol": "V_Ga", "series": ["Atoms on a site of Ga, in monolayer GaSe, with what is put in changing", "Monolayers with V on the site of a cation, with the host changing"], "method": "Plane-wave PAW DFT in our DFT code, on a free-standing monolayer that repeats only in its plane, with no symmetry and no vibrations. r²SCAN+rVV10 made 87 rough relaxations in a cell of 48 sites at one k-point, from different sites, remade bonds, random moves and net spins, and from the lowest neutral shapes among 120 relaxations in a learned potential. The search had no starts from the learned potential PET-MAD. In 3,051 other cases its starts gave a neutral form over 0.1 eV (4% of a typical gap) below the other first starts' in 1.0%, and such a form of another defect in 2.4%. That test covered only neutral states. r²SCAN+rVV10 relaxed the lowest few at each charge in the main cell of 144 sites at Γ, and HSE06, which has no dispersion here, relaxed the lowest few of those, and each charge's shape at the next. r²SCAN+rVV10 also tried HSE06's lowest. rev-vdW-DF2 relaxed only r²SCAN+rVV10's lowest, or failing that HSE06's. Each of these three functionals has its own lattice, which is held. Forces were brought under 0.025 eV/Å. The charges from −2 to +2 were tried. The screened hybrid is a single point on HSE06's structure. It is r²SCAN with a share of exact exchange that follows the sheet's calculated screening, from 13% at short range to 100% at long range. Spin–orbit coupling is only in the values that name it, which are single points with any moment along the normal. Each listed charge's lowest state in the main cell was tested by our DFT code's search for lower electronic states. A charged cell is corrected to a lone defect by our own form of the dielectric-slab correction (after Komsa and others, Phys. Rev. X 4, 031044), with r²SCAN+rVV10's static polarisabilities and the far atoms' potentials.", "lab_check_and_known_error": "This kind missed its lab check for levels, sites and ionisation energies, and passed it for the type of doping. The levels were measured by tunnelling in Mo and W dichalcogenides on substrates, while these sheets are free, and are themselves uncertain by 0.1 to 0.35 eV. With spin–orbit shifts added, HSE06's one-electron levels missed 21 measured depths by 0.30 eV on average (14% of the gap, against a mark of 10%), mostly by being shallower, and ordered 87% of clearly different pairs rightly. Its charge transition levels missed 12 by 0.29 eV (15%), the screened hybrid's by 0.27 (14%), and both ordered only 55% rightly. HSE06 had the measured type of doping in 24 of 26 cases, and the site, shape or spin in 10 of 14, some of them measured on thicker crystals, and two hosts' ionisation energies missed by 3% on average. Before doubtful measurements were set aside those were 25 of 29, 10 of 15 and, for three hosts, 6%. No formation energy was checked against a measurement. In r²SCAN+rVV10, and mostly in Mo and W dichalcogenides, a cell about twice as large moved formation energies and levels by 0.02 eV on average (under 1% of the mean energy or gap), though a shallow carrier's can move by 0.2. In that functional VASP repeated 49 formation energies to 0.02 eV on average (0.7% of their mean size), and 99 levels to under 0.01 eV (0.3% of the gap). In 59 cases from across this kind, a search with three times the starts found an HSE06 state that was over 0.1 eV lower (4% of a typical gap) at 10 of 195 charges, by up to 0.85 eV, though at none in a Mo or W dichalcogenide.", "definitions": "A defect counts as named while its guests stay near their sites and no other atom leaves its own by most of a bond. Other defects of the same atoms, such as swaps, weren't searched in full. Charge transition levels are thermodynamic, between the lowest shapes and spins found at each charge, and include the weakly screened energy of charging a sheet in vacuum. Of the band gaps, only the screened hybrid's and G₀W₀'s have that energy too, so a level just beyond another method's edge (a negative depth) can be inside a free sheet's gap. The screened hybrid's depths can be a few tenths of an eV too large, as its gap is mostly wider than G₀W₀'s and lacks spin–orbit coupling. A substrate or a dielectric would narrow the gap, and make donors and acceptors shallower. A carrier spreads over the cell if its mean weight on the outer half of the atoms is over 60% of that on all. A charge that is only such a carrier isn't counted, and a method that doesn't hold a charge has no value for its levels. A defect that is positive at mid-gap acts as a donor, and one that is negative as an acceptor, while a neutral one may still be a deep trap. There two charges are given where a level lies within 0.1 eV, and a neutral defect's spread carrier counts as given up. The screening length is 2π times the in-plane polarisability. One-electron levels are Kohn–Sham eigenvalues above that method's valence band, aligned by the far atoms with no charge correction. They're among the ten bands on either side of the last filled one, less those that spread over the cell. Without spin or spin–orbit coupling each holds two electrons. HSE06's solid reservoirs have r²SCAN+rVV10's cells, which are scaled to its own minimum unless they hold layers, chains or molecules. In a limit that is rich in one of the host's elements, the monolayer sets the other's, and no further compound is considered. A method in which the monolayer is unstable against its elements has no such limits. Heights count from the bent sheet, and nearest atoms are in Å from the defect's middle, with z along the normal. Moments are Hirshfeld's. A small v is a vacancy.", "notes": ["HSE06 suits metals poorly, so its formation energies that rest on metallic vanadium are less sure, though the levels don't rest on that. In HSE06, r²SCAN+rVV10 and rev-vdW-DF2 that metal has a cohesion of about 3.5, 4.9 and 5.6 eV an atom.", "V_Ga(+1) is counted, in r²SCAN+rVV10 and the runs that start from it, with a net spin of 1 μB.", "At the charge -2, HSE06 didn't hold a further electron at the defect.", "In HSE06 the charge +1 is stable over less than 0.15 eV, which is within the method's error."], "host_values": {"lattice_constants_Å": {"HSE06": [3.776], "r²SCAN+rVV10": [3.751], "rev-vdW-DF2": [3.793]}, "bonds_in_HSE06_Å": {"Ga–Ga": [2.46], "Ga–Se": [2.47]}, "band_gap_eV": {"HSE06": 2.85, "screened hybrid": 3.74, "r²SCAN+rVV10": 2.59, "rev-vdW-DF2": 1.86, "r²SCAN+rVV10 with spin–orbit coupling": 2.57, "G₀W₀ from r²SCAN, on HSE06's structure": 3.68}, "valence_band_from_the_vacuum_eV": {"HSE06": -6.31, "screened hybrid": -6.79, "r²SCAN+rVV10": -6.08, "rev-vdW-DF2": -6.02, "r²SCAN+rVV10 with spin–orbit coupling": -6.06}, "static_screening_length_in_r²SCAN+rVV10_Å": 37.5, "carriers_trapped_by_the_perfect_sheet": {"about": "In the same cells and methods, the sheet with no defect was searched for a pair of holes or of electrons that traps itself, from joined atoms and broken bonds, and in HSE06 for a single carrier, from a few distortions. A positive depth means that they are lower trapped than in the band, and a negative one that the state is metastable. No barrier to trapping was calculated, and none of this was checked against a measurement.", "states": [{"carriers": "two electrons", "structure_in_HSE06": "One Ga lies 0.44 Å inwards and 0.91 Å sideways from a site of Ga, with 2 Ga at 2.42 and 2.65 Å and 2 Se at 2.49 Å. From it, that site's other neighbours are 1 Se at 3.48 Å. One Ga lies 0.45 Å inwards and 0.92 Å sideways from a site of Ga, with 2 Ga at 2.42 and 2.65 Å and 2 Se at 2.48 and 2.50 Å. From it, that site's other neighbours are 1 Se at 3.50 Å. Those two sites are 4.51 Å apart.", "transition": "(0/-2)", "below_the_conduction_band_eV": {"HSE06": -0.55, "screened hybrid": -0.11, "r²SCAN+rVV10": -0.57}}, {"carriers": "a hole", "structure_in_HSE06": "No bond is made or broken. The largest moment is 0.08 μB, on Se.", "transition": "(+1/0)", "above_the_valence_band_eV": {"HSE06": -0.27, "screened hybrid": 0.17}}, {"carriers": "two holes", "structure_in_HSE06": "Of the host's atoms, these have drawn apart: Ga–Ga from 2.46 to 4.26 Å.", "transition": "(+2/0)", "above_the_valence_band_eV": {"HSE06": -0.57, "screened hybrid": -0.21, "r²SCAN+rVV10": -0.91}}]}, "formation_energy_eV_per_formula_unit": {"HSE06": -1.42, "r²SCAN+rVV10": -1.26, "rev-vdW-DF2": -1.06}}, "formation_energy_when_neutral_eV": {"from non-magnetic bcc V and solid Ga (Cmce)": {"HSE06": 0.28, "r²SCAN+rVV10": 0.93, "rev-vdW-DF2": 1.37}, "on the two limits": "They are lower bounds, since a guest's own compounds with the host's elements may form first, which can raise them by several eV.", "Ga-rich, with V from non-magnetic bcc V": {"HSE06": 0.28, "r²SCAN+rVV10": 0.93, "rev-vdW-DF2": 1.37}, "Se-rich, with V from non-magnetic bcc V": {"HSE06": -1.14, "r²SCAN+rVV10": -0.33, "rev-vdW-DF2": 0.31}}, "charge_with_the_Fermi_level_at_mid_gap": {"HSE06": "0", "screened hybrid": "0", "r²SCAN+rVV10": "0", "rev-vdW-DF2": "0"}, "charges_stable_within_the_gap": {"HSE06": [1, 0, -1], "screened hybrid": [1, 0, -1]}, "charge_transition_levels": [{"transition": "(+2/+1)", "from_the_vacuum_eV": {"HSE06": -6.92, "screened hybrid": -7.12, "r²SCAN+rVV10": -7.03, "rev-vdW-DF2": -7.23, "r²SCAN+rVV10 with spin–orbit coupling": -7.03}, "above_the_valence_band_eV": {"HSE06": -0.6, "screened hybrid": -0.32, "r²SCAN+rVV10": -0.95, "rev-vdW-DF2": -1.21, "r²SCAN+rVV10 with spin–orbit coupling": -0.98}, "below_the_conduction_band_eV": {"HSE06": 3.45, "screened hybrid": 4.06, "r²SCAN+rVV10": 3.54, "rev-vdW-DF2": 3.07, "r²SCAN+rVV10 with spin–orbit coupling": 3.54}, "notes_on_the_results": {"caution": ["In HSE06 and the screened hybrid the perfect sheet's own level for trapped holes is deeper than this one or within 0.2 eV of it, so in this step the defect holds them little better, if at all. At the charge +1, r²SCAN+rVV10 has another shape or spin than HSE06, and rev-vdW-DF2 starts from that."]}}, {"transition": "(+1/0)", "caution": "Some of these results are doubtful; see the notes after them.", "from_the_vacuum_eV": {"HSE06": -6.29, "screened hybrid": -6.34, "r²SCAN+rVV10": -6.27, "rev-vdW-DF2": -5.97, "r²SCAN+rVV10 with spin–orbit coupling": -6.26}, "above_the_valence_band_eV": {"HSE06": 0.03, "screened hybrid": 0.45, "r²SCAN+rVV10": -0.19, "rev-vdW-DF2": 0.05, "r²SCAN+rVV10 with spin–orbit coupling": -0.21}, "below_the_conduction_band_eV": {"HSE06": 2.82, "screened hybrid": 3.28, "r²SCAN+rVV10": 2.78, "rev-vdW-DF2": 1.82, "r²SCAN+rVV10 with spin–orbit coupling": 2.77}, "notes_on_the_results": {"caution": ["At the charge +1, r²SCAN+rVV10 has another shape or spin than HSE06, and rev-vdW-DF2 starts from that."]}}, {"transition": "(0/-1)", "from_the_vacuum_eV": {"HSE06": -4.38, "screened hybrid": -4.44, "r²SCAN+rVV10": -4.22, "rev-vdW-DF2": -4.22, "r²SCAN+rVV10 with spin–orbit coupling": -4.22}, "above_the_valence_band_eV": {"HSE06": 1.93, "screened hybrid": 2.36, "r²SCAN+rVV10": 1.86, "rev-vdW-DF2": 1.8, "r²SCAN+rVV10 with spin–orbit coupling": 1.84}, "below_the_conduction_band_eV": {"HSE06": 0.92, "screened hybrid": 1.38, "r²SCAN+rVV10": 0.73, "rev-vdW-DF2": 0.07, "r²SCAN+rVV10 with spin–orbit coupling": 0.73}}], "agreement_of_the_methods": "HSE06, r²SCAN+rVV10 and rev-vdW-DF2 agree on the sign of the formation energy from the elements, and span 1.09 eV, or 80% of the largest. HSE06, screened hybrid, r²SCAN+rVV10 and rev-vdW-DF2 agree on its charge at mid-gap. From the vacuum, the 4 functionals' (+2/+1) levels span 0.31 eV, or 11% of HSE06's gap. From the vacuum, the 4 functionals' (+1/0) levels span 0.37 eV, or 13% of HSE06's gap. From the vacuum, the 4 functionals' (0/-1) levels span 0.22 eV, or 8% of HSE06's gap.", "states": [{"charge": 2, "method": "HSE06", "net_spin_μB": 2, "structure": "One Ga lies 0.92 Å outwards and 0.32 Å sideways from a site of Ga, with 3 Se at 2.32 (×2) and 2.35 Å. One Se lies 1.35 Å inwards and 0.51 Å sideways from a site of Se, with 3 Ga at 2.35 and 2.75 (×2) Å and 1 V at 2.58 Å. One V lies 0.05 Å outwards and 0.37 Å sideways from a site of Ga, with 4 Se at 2.41, 2.43 (×2) and 2.58 Å. The sheet bends by 0.3 Å across the cell.", "largest_moments_μB": ["V 1.98"], "Bader_charges_e": ["Ga +1.06", "Se -0.93", "V +1.41"], "one_electron_levels_in_the_gap_eV": {"HSE06": ["1.33: up, empty, 57% on V, 25% on Se, 18% on Ga", "1.67 (×2): up, empty, 56% on V, 28% on Se, 16% on Ga", "2.33: up, empty, 51% on Ga, 47% on Se", "2.58: up, empty, 57% on Ga, 39% on Se", "1.88: down, empty, 43% on Ga, 30% on V, 27% on Se", "2.30 (×2): down, empty, 42% on Ga, 33% on Se, 25% on V", "2.38: down, empty, 42% on V, 30% on Se, 29% on Ga", "2.56 (×2): down, empty, 36% on Se, 34% on V, 30% on Ga", "2.75: down, empty, 48% on Ga, 42% on Se, 10% on V"], "r²SCAN+rVV10 with spin–orbit coupling": ["0.71: empty", "1.09: empty", "1.12: empty", "1.31: empty", "1.69: empty", "1.84 (×2): empty", "1.92: empty", "2.01 (×2): empty", "2.20: empty", "2.32: empty", "2.46 (×2): empty", "2.50 (×2): empty"]}, "charge_correction_eV": 2.94, "nearest_atoms": ["Ga -1.12 0.65 -2.20", "Se 0.60 -0.35 -0.95", "V -0.53 0.31 1.28", "Se -2.64 -0.56 2.11", "Se -0.83 2.57 2.11", "Se -0.86 2.91 -2.63", "Se -2.95 -0.71 -2.63", "Se 1.20 -0.69 2.64", "Ga 1.00 -3.07 -0.88", "Ga 3.16 0.67 -0.88", "Ga 3.11 0.52 1.57", "Ga 1.11 -2.95 1.57", "Se 2.88 -3.79 -2.23", "Se 4.72 -0.61 -2.23", "Se 2.96 2.60 -2.33", "Se -0.77 -3.86 -2.33", "Ga -2.86 3.85 -1.38", "Ga -4.77 0.55 -1.38", "Ga -2.77 3.76 1.07", "Ga -4.64 0.52 1.07"]}, {"charge": 1, "method": "HSE06", "net_spin_μB": 3, "structure": "One V lies 0.11 Å outwards from a site of Ga, with 3 Se at 2.44 Å and 1 Ga at 2.91 Å.", "largest_moments_μB": ["V 2.52", "Ga 0.20", "Se 0.08", "Se 0.08", "Se 0.08"], "Bader_charges_e": ["V +1.21"], "one_electron_levels_in_the_gap_eV": {"HSE06": ["1.79: up, empty, 42% on V, 35% on Se, 23% on Ga", "1.97 (×2): up, empty, 59% on V, 25% on Se, 17% on Ga", "1.18: down, empty, 41% on Se, 37% on Ga, 22% on V", "2.72 (×2): down, empty, 38% on Ga, 32% on Se, 30% on V"], "r²SCAN+rVV10 with spin–orbit coupling": ["0.36: empty", "1.04: empty", "1.23: empty", "1.26: empty", "1.62 (×2): empty", "1.71: empty", "2.00: empty", "2.13: empty"]}, "charge_correction_eV": 0.73, "nearest_atoms": ["V 0.00 0.00 1.31", "Se 0.00 2.22 2.32", "Se 1.92 -1.11 2.32", "Se -1.92 -1.11 2.32", "Ga 0.00 0.00 -1.60"], "next_states_found": [{"higher_by_eV": {"HSE06": 0.2}, "net_spin_μB": 3, "structure": "One Ga lies 0.99 Å outwards and 0.22 Å sideways from a site of Ga, with 3 Se at 2.32 Å and 1 V at 3.29 Å. One Se lies 1.05 Å inwards and 0.29 Å sideways from a site of Se, with 3 Ga at 2.33 and 2.62 (×2) Å and 1 V at 2.80 Å. One V lies 0.21 Å inwards and 0.26 Å sideways from a site of Ga, with 4 Se at 2.52, 2.54 (×2) and 2.80 Å and 1 Ga at 3.29 Å. The sheet bends by 0.2 Å across the cell."}, {"higher_by_eV": {"HSE06": 0.22}, "net_spin_μB": 3, "structure": "One Se lies 1.13 Å inwards and 0.27 Å sideways from a site of Se, with 3 Ga at 2.38 and 2.60 (×2) Å and 1 V at 2.68 Å. One V lies 0.14 Å inwards and 0.44 Å sideways from a site of Ga, with 4 Se at 2.49 (×3) and 2.68 Å and 1 Ga at 2.82 Å. Those two sites are 4.22 Å apart. The sheet bends by 0.2 Å across the cell."}]}, {"charge": 0, "method": "HSE06", "net_spin_μB": 2, "structure": "One V lies 0.29 Å outwards from a site of Ga, with 3 Se at 2.44 Å and 1 Ga at 2.62 Å.", "largest_moments_μB": ["V 2.08"], "Bader_charges_e": ["V +1.28"], "one_electron_levels_in_the_gap_eV": {"HSE06": ["2.28 (×2): up, empty, 55% on V, 25% on Se, 20% on Ga", "2.36: up, empty, 47% on V, 31% on Se, 22% on Ga", "2.80 (×2): down, empty, 39% on Ga, 31% on Se, 29% on V"], "r²SCAN+rVV10 with spin–orbit coupling": ["0.06 (×2): filled", "1.67 (×2): empty", "1.95: empty", "2.25 (×2): empty", "2.54 (×2): empty"]}, "nearest_atoms": ["V 0.00 0.00 1.55", "Ga 0.00 0.00 -1.07", "Se 0.00 2.27 2.45", "Se 1.97 -1.14 2.45", "Se -1.97 -1.14 2.45", "Ga 1.90 3.29 1.23", "Ga -1.90 -3.29 1.24", "Ga -1.91 3.29 1.23", "Ga -3.80 0.01 1.23", "Ga 1.89 -3.30 1.23", "Ga 3.80 0.01 1.23"]}, {"charge": -1, "method": "HSE06", "net_spin_μB": 3, "structure": "One V lies 0.39 Å outwards and 0.15 Å sideways from a site of Ga, with 3 Se at 2.53 Å and 1 Ga at 2.61 Å.", "largest_moments_μB": ["V 2.69", "Ga 0.05"], "Bader_charges_e": ["V +1.14"], "one_electron_levels_in_the_gap_eV": {"HSE06": ["0.05 (×2): up, filled, 60% on Se, 34% on Ga, 6% on V", "0.17 (×2): up, filled, 42% on Se, 36% on V, 22% on Ga", "0.93: up, filled, 57% on V, 31% on Se, 12% on Ga", "0.07 (×2): down, filled, 64% on Se, 36% on Ga", "0.30: down, filled, 51% on Se, 35% on Ga, 14% on V"], "r²SCAN+rVV10 with spin–orbit coupling": ["0.01: filled", "0.06 (×4): filled", "0.27: filled", "0.72: filled", "0.75: filled", "1.38: filled", "2.36: empty"]}, "charge_correction_eV": 0.73, "nearest_atoms": ["V 0.00 0.00 1.70", "Ga -0.15 0.08 -0.91", "Se 2.02 -1.17 2.65", "Se -0.18 2.39 2.51", "Se -2.16 -1.05 2.51", "Ga 3.65 0.04 1.29", "Ga 1.79 -3.18 1.29", "Ga 1.70 3.34 1.28", "Ga -2.04 -3.15 1.28", "Ga -3.91 0.06 1.26", "Ga -2.01 3.35 1.26"]}], "lowest_neutral_shapes_of_the_search": [{"method": "r²SCAN+rVV10, roughly, in the small cell", "above_the_lowest_eV": 0.0, "net_spin_μB": 2, "structure": "One V lies 0.28 Å outwards from a site of Ga, with 3 Se at 2.43 Å and 1 Ga at 2.59 Å."}, {"method": "r²SCAN+rVV10, roughly, in the small cell", "above_the_lowest_eV": 0.67, "net_spin_μB": 2, "structure": "One Se lies 1.02 Å inwards and 0.34 Å sideways from a site of Se, with 3 Ga at 2.49 (×2) and 2.59 Å and 1 V at 2.78 Å. One V lies 0.13 Å inwards and 0.40 Å sideways from a site of Ga, with 4 Se at 2.47, 2.49 (×2) and 2.78 Å and 1 Ga at 2.51 Å. Those two sites are 4.20 Å apart."}, {"method": "r²SCAN+rVV10, roughly, in the small cell", "above_the_lowest_eV": 0.97, "net_spin_μB": 4, "structure": "One V lies 0.07 Å outwards and 0.32 Å sideways from a site of Ga, with 3 Se at 2.48 and 2.51 (×2) Å and 1 Ga at 2.72 Å."}], "run_times": ["r²SCAN+rVV10 single point in our DFT code (48 atoms): 17 s on 4 vCPUs (AMD EPYC).", "r²SCAN+rVV10 rough relaxations of the search, up to eight in turn, in our DFT code, 18 runs (48 atoms): 79 to 2,093 s each on 4 vCPUs (AMD EPYC 9755).", "relaxations with a learned potential, and not DFT (48 atoms): 7 s on one shared H100.", "r²SCAN+rVV10 single point in our DFT code, 6 runs (144 atoms): 64 to 378 s each on 16 vCPUs (AMD EPYC, AMD EPYC 9755).", "r²SCAN+rVV10 relaxation in our DFT code, 10 runs (144 atoms): 359 to 983 s each on 16 vCPUs (AMD EPYC 9755, Intel Xeon 6975P-C).", "HSE06 single point in our DFT code (144 atoms): 14 s on one H200.", "HSE06 relaxation in our DFT code, 15 runs (144 atoms): 23 to 44 s each on one H100.", "HSE06 search for a lower electronic state in our DFT code, 4 runs (144 atoms): 61 to 96 s each on one H100.", "r²SCAN+rVV10 search for a lower electronic state in our DFT code, 5 runs (144 atoms): 679 to 1,271 s each on 16 vCPUs (AMD EPYC 9755).", "screened hybrid single point in our DFT code (144 atoms): 48 s on one H200.", "screened hybrid single point with a search for a lower electronic state in our DFT code, 4 runs (144 atoms): 172 to 255 s each on one H100.", "rev-vdW-DF2 single point in our DFT code (144 atoms): 47 s on 16 vCPUs (AMD EPYC).", "rev-vdW-DF2 relaxation with a search for a lower electronic state in our DFT code, 4 runs (144 atoms): 641 to 986 s each on 16 vCPUs (AMD EPYC 9755).", "r²SCAN+rVV10 spin–orbit single point in our DFT code (144 atoms): 16 s on one H200.", "r²SCAN+rVV10 spin–orbit single point with a search for a lower electronic state in our DFT code, 4 runs (144 atoms): 50 to 80 s each on one H100."]}